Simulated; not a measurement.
{"formula": "Mn6SbO12", "space_group": "R-3", "property": "magnetic moments under pressure", "method": {"name": "r²SCAN+U (U = 1.7 eV on Mn), from cells of slightly less and more volume with the shape and atoms relaxed, at 0 K", "program": "dft", "known_error": "In our tests of r²SCAN on three strongly magnetic metals, the net moment's fall with pressure was within 12% of the measured one in two of them, but three times too small in YFe₂, and in 29 crystals whose d ln m/d ln V was 1 or more, another meta-GGA found no magnetic order in half, and typically differed by a factor of two in the rest."}, "notes": ["The values leave out spin–orbit coupling.", "The remaining notes are on the crystal's structure and ground state.", "r²SCAN+U can choose the wrong magnetic order, or give one to a crystal that really has none.", "With a U, an order of the d orbitals can distort a crystal far more than it really does."], "caution": "Some of these results are doubtful; see the notes after them.", "values": {"log_moment_slope_with_log_volume": null, "hydrostatic_bulk_modulus_GPa": null}, "structure": {"cell": {"a": 8.813, "c": 17.822}, "sites": [["Mn", "18f", 0.0083, 0.7707, 0.4317], ["Mn", "18f", 0.0576, 0.8006, 0.9109], ["Sb", "6c", 0, 0, 0.272], ["O", "18f", 0.0027, 0.1927, 0.6724], ["O", "18f", 0.0119, 0.2325, 0.4551], ["O", "18f", 0.0451, 0.8428, 0.0724], ["O", "18f", 0.05, 0.8439, 0.7924]], "relaxed_in": "r²SCAN+U (U = 1.7 eV on Mn)", "starting_structure": "a calculated one from the Alexandria database"}, "ground_state": {"method": "r²SCAN+U", "program": "dft", "energy_above_hull_meV_per_atom": 64, "magnetic_order": "ferromagnetic", "kind_of_order_is_decided_in_this_method": false}, "notes_on_the_results": {"notes": ["Under pressure the cell's shape doesn't follow smoothly, so the numbers that follow may be far off, and don't count as results. With 2% less and more volume (steps of 0.02 in ln V), and the shape and atoms relaxed, in the same magnetic order, the pressure changes by +3.27 and −2.70 GPa, which is a bulk modulus of 149 GPa. Each 1% of volume changes a by 0.22% and c by 0.56%. The integral of the spin density's size, which is 1.30 μB per atom, changes by −0.51% when squeezed and by +0.46% when stretched, so d ln m/d ln V is 0.24. The net moment doesn't change.", "Its elastic constants didn't settle whether the structure is mechanically stable, and these results are for it with its symmetry kept.", "The remaining notes are on the crystal's structure and ground state.", "The crystal's relaxation began in space group R-3 with 19 atoms in the primitive cell, and didn't keep that symmetry.", "The magnetic order is undecided, since the lowest states are too close to rank with confidence.", "The ground state's Fermi level lies about 0.2 eV below a gap of about 0.4 eV, with 2 holes between them for every 38 atoms.", "The crystal comes out as a metal with its U, which suits insulators: a U favours moments, and an order of charges or orbitals that would open a gap can be missed."]}, "run_times": {"this_property": ["r²SCAN+U relaxation in a fixed cell, 7 runs (76 atoms, 196 k-points, spin-polarised): from 7.9 min (4 steps) to 16 min (8 steps) on 16 vCPUs (AMD EPYC), summing to 89 min."]}}